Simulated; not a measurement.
{"formula": "Rb3Ta(O2)4", "space_group": "I-42m", "property": "Bader charges", "method": {"name": "r²SCAN, with Bader's analysis of the density", "program": "our DFT code", "known_error": "In our tests on over 100 crystals, our DFT code's and VASP's mean charges of an element differed by 0.01 e in the median, and by about 0.3 e at most, in perchlorates, where our DFT code's match a calculation with all the electrons."}, "notes": ["A Bader charge is not an oxidation state: in a salt it's usually smaller, and in an alloy it also counts how the atoms share the space.", "Our own script averages the atoms' charges, and gives any maximum of the density on a bond between two like atoms of a non-metal or metalloid to those atoms.", "The values leave out spin–orbit coupling.", "The remaining notes are on the crystal's structure and ground state.", "In a wide-gap oxide of Ti, V, Nb, Ta, Mo or W, the gap in r²SCAN is typically 0 to 15% below the measured edge of absorption, by our tests."], "values": {"mean_charges_e": {"Rb": 0.89, "Ta": 2.92, "O": -0.7}, "mean_basin_volumes_Å3": {"Rb": 25.3, "Ta": 9.0, "O": 14.5}}, "structure": {"cell": {"a": 7.096, "c": 7.977}, "sites": [["Rb", "2a", 0, 0, 0], ["Rb", "4d", 0, 0.5, 0.25], ["Ta", "2b", 0, 0, 0.5], ["O", "8i", 0.135, 0.135, 0.3153], ["O", "8i", 0.2045, 0.2045, 0.4809]], "relaxed_in": "r²SCAN", "starting_structure": "a calculated one from the Materials Project"}, "ground_state": {"method": "r²SCAN", "program": "our DFT code", "energy_above_hull_meV_per_atom": 96, "magnetic_order": "none"}, "run_times": {"this_property": ["Our DFT code, r²SCAN single point with Bader charges (12 atoms, 192 k-points): 10 s on 4 vCPUs (AMD EPYC)."]}}